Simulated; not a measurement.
{"formula": "Ba2V2O7", "space_group": "P-1", "property": "vacancy", "of": {"defect": "Ba vacancy", "charge": 0}, "method": {"name": "r²SCAN supercell, relaxed in a fixed cell", "program": "dft", "known_error": "In 25 pure metals the vacancy's energy was 0.3 eV from the measured one on average and up to 1.1 eV off, and five vacancies other than O's in compounds with a gap were 0.2 to 1.1 eV too low; no alloy or metallic compound was checked, and of magnetic compounds only two oxides, whose O vacancies were 0.3 and 0.9 eV too high."}, "notes": ["Those differ slightly, which adds to the error of any difference between the runs, and can by itself fail a check.", "Only the neutral defect was calculated, though in a crystal with a gap a charged one may cost less.", "An element's sites are numbered in the order in which the structure lists them.", "The remaining notes are on the crystal's structure and ground state.", "In our tests on thirteen oxides of pentavalent V, the gap in r²SCAN was from 13% narrower than the measured one to 30% wider, and more often wider."], "caution": "The crystal's structure or ground state is in some doubt; see the notes after the results.", "values": {"formation_energy_with_its_atom_put_in_its_element_eV": null, "element_as": null, "change_of_net_moment_muB": null}, "structure": {"cell": {"a": 7.336, "b": 7.344, "c": 13.572, "alpha": 80.76, "beta": 87.63, "gamma": 89.63}, "sites": [["Ba", "2i", 0.0862, 0.3308, 0.1575], ["Ba", "2i", 0.2289, 0.741, 0.3449], ["Ba", "2i", 0.3304, 0.2844, 0.8581], ["Ba", "2i", 0.3605, 0.8702, 0.6417], ["V", "2i", 0.1575, 0.8092, 0.0841], ["V", "2i", 0.1719, 0.1961, 0.4134], ["V", "2i", 0.2301, 0.401, 0.6035], ["V", "2i", 0.4331, 0.8027, 0.8943], ["O", "2i", 0.0049, 0.3233, 0.9541], ["O", "2i", 0.0076, 0.1195, 0.3478], ["O", "2i", 0.0563, 0.9516, 0.1535], ["O", "2i", 0.091, 0.2854, 0.5248], ["O", "2i", 0.0937, 0.4421, 0.7008], ["O", "2i", 0.2911, 0.6627, 0.1585], ["O", "2i", 0.2951, 0.3525, 0.3357], ["O", "2i", 0.2977, 0.9229, 0.9782], ["O", "2i", 0.2992, 0.6676, 0.8362], ["O", "2i", 0.3145, 0.0166, 0.4474], ["O", "2i", 0.3133, 0.5977, 0.5392], ["O", "2i", 0.3974, 0.2601, 0.6536], ["O", "2i", 0.3973, 0.3172, 0.0476], ["O", "2i", 0.4801, 0.033, 0.1957]], "relaxed_in": "r²SCAN", "starting_structure": "a calculated one from the Materials Project"}, "ground_state": {"method": "r²SCAN", "program": "dft", "energy_above_hull_meV_per_atom": 0, "magnetic_order": "none"}, "notes_on_the_results": {"notes": ["Its energy isn't settled. Of the 54 atoms over 5.1 Å away, it moves 1 by more than the 0.5 Å that is allowed. The largest such move is O's 2.19 Å, so the supercell may be too small for it, or the crystal unstable. With the atom put back, the supercell doesn't return to the crystal's state, but stays 6.67 eV above it. In a supercell of 88 atoms that repeats every 10.3 Å, the calculation gave 10.64 eV for the vacancy on Ba3, against bcc Ba (space group Im-3m). Relaxed again without the vacancy, the supercell stays 6.67 eV above the undistorted crystal, so the vacancy is set against the undistorted one, with only 0.05 eV taken off for that. A lone vacancy's energy in this crystal may be very different, so nothing here counts as a value. A learned potential (PET-OMat) gave DFT its first guess. 12 further starting structures for DFT, on three of the sites, had a new bond between two of the vacancy's anions. One of those gave the lowest form. Such a starting structure might lower another site too.", "The remaining notes are on the crystal's structure and ground state.", "Learned potentials relaxed some other structures of this formula and put them higher, and DFT didn't calculate them, so one may still be lower."]}, "run_times": {"this_property": ["The learned potential PET-OMat, relaxations of a supercell with a vacancy (87 atoms, 4 defect positions): 7.7 min on 16 vCPUs (Intel Xeon).", "r²SCAN relaxation in a fixed cell, 33 runs (4 k-points): from 49 s (87 atoms, 7 steps) to 3.8 min (87 atoms, spin-polarised, 14 steps) on 16 vCPUs (AMD EPYC), summing to 58 min.", "r²SCAN single point, 61 runs: from 17 s (44 atoms, 24 k-points) to 90 s (87 atoms, 4 k-points, spin-polarised) on 16 vCPUs, summing to 56 min.", "r²SCAN single point (44 atoms, 8 k-points): 23 s on 4 vCPUs (AMD EPYC).", "r²SCAN single point, 10 runs (87 atoms, 4 k-points, spin-polarised): 2.5 to 4.0 min each on 16 vCPUs (AMD EPYC), summing to 32 min.", "Together these used 41 vCPU-hours.", "Its runs, timed or not, include those on the perfect crystal, but not any shared ones behind its element's energy."]}}